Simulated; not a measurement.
{"formula": "TaFe2Rh", "space_group": "P4/mmm", "property": "magnetic ground state among collinear orders", "method": {"name": "r²SCAN", "program": "dft", "known_error": "On metals of V to Ni other than oxides and halides in our tests, it told rightly whether a magnet has a net moment or is an antiferromagnet in 82 of 96, made strong magnets' net moments 14% too large on average, and gave moments to 13 of 22 that have no magnetic order. Its competing phases and elements may have used any of our builds. Put on one zero, their energies agreed within 0.13 meV per atom in nine of ten, but about one magnetic run in fifty ended in another state."}, "notes": ["The moments are spins alone, and a site's is that within a sphere whose radius is about 0.4 of its atom's shortest bond.", "The values with spin–orbit coupling rest on a further run, with no atom moved and the spins started along c. All the others leave it out.", "Moments that are too large can reverse the polarisation's sign, as they do in iron.", "r²SCAN puts the magnetic metals Cr, Fe and Co too low in energy beside many of their compounds, so one that has been made can seem unstable, most of all where that element is among its competing phases.", "In our tests r²SCAN made most magnetic metals' net moments too large, a few by over half. A weak moment can be several times too large, and even a large one may not be real."], "caution": "Some of these results are doubtful; see the notes after them.", "structure": {"cell": {"a": 3.746, "c": 3.873}, "sites": [["Ta", "1a", 0, 0, 0], ["Fe", "2e", 0, 0.5, 0.5], ["Rh", "1c", 0.5, 0.5, 0]], "relaxed_in": "r²SCAN", "starting_structure": "a calculated one from the Alexandria database"}, "values": {"magnetic_order": "ferrimagnetic", "kind_of_order_is_decided_in_this_method": true, "net_moment_μB_per_formula_unit": 3.85, "magnetisation_T": 0.82, "site_moments_μB": {"Ta": -0.52, "Fe": 2.39, "Rh": 0.1}, "spin_polarisation_at_fermi_level_percent": -92, "with_spin_orbit": {"sizes_of_spin_moments_μB": {"Ta": 0.51, "Fe": 2.39}, "net_spin_moment_μB_per_formula_unit": 3.88}, "without_it_on_the_same_k_points": {"sizes_of_spin_moments_μB": {"Ta": 0.51, "Fe": 2.39}, "net_spin_moment_μB_per_formula_unit": 3.86}, "list_of_orders": [{"order": "parallel spins on Fe with Ta opposed", "energy_meV_per_magnetic_atom": 0}, {"order": "spins opposed in none of the Fe–Fe pairs at 2.65 Å and half at 3.87 Å", "energy_meV_per_magnetic_atom": 42}, {"order": "spins opposed in none of the Fe–Fe pairs at 2.65 Å and all at 3.87 Å", "energy_meV_per_magnetic_atom": 82}, {"order": "spins opposed in half of the Fe–Fe pairs at 2.65 Å and none at 3.87 Å", "energy_meV_per_magnetic_atom": 88}, {"order": "spins opposed in all of the Fe–Fe pairs at 2.65 Å and none at 3.87 Å", "energy_meV_per_magnetic_atom": 115}]}, "ground_state": {"method": "r²SCAN", "program": "dft", "energy_above_hull_meV_per_atom": 107}, "notes_on_the_results": {"notes": ["By their coarse meshes of k-points, the list's energies can be several meV off.", "The polarisation is averaged over about 0.1 eV, and is negative since it favours the minority spin.", "This is the lowest state found from 17 collinear starts. The list's distances and energies, per Fe, are from rougher runs with fewer k-points, on the structure relaxed from parallel spins. With the two compared states relaxed and with the full k-points, the best other state of short period whose large spins aren't parallel (spins opposed in all of the pairs at 2.65 Å and none at 3.87 Å) lies 71 meV per Fe higher. An order that turns over less often, as with two layers up and two down, or unevenly, as with one spin in four, lies closer to parallel spins, at +36 meV per Fe with the full k-points, but isn't counted as the best other state. The list leaves out further states, from +95 up.", "The best other state, which lay at +115 meV per Fe in the rougher runs, has relaxed into a structure that differs from the ground state's by a strain of up to 6.0%. A start with parallel spins that is relaxed from there reaches no clearly lower form."]}}